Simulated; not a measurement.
{"formula": "GdFe2", "space_group": "Fd-3m", "property": "relaxed structure and ground state", "method": {"name": "BEEF-vdW", "program": "VASP 6.6.1", "in_general": "The crystal is relaxed with density functional theory in VASP, a plane-wave PAW code, using BEEF-vdW, a nonlocal van der Waals functional that was trained on molecules, solids and surfaces, with spin. DFT starts from a learned potential's guess (PET-MAD or PET-OMat) where that lies near the starting structure, and from the starting structure too where the guess goes far. A few collinear magnetic orders are tried wherever a moment survives, and the relaxation keeps the starting symmetry unless such an order lowers it. All this is at 0 K, for perfectly ordered crystals, without zero-point energy, spin–orbit coupling or a Hubbard U. VASP gives the energies, forces and stresses, and our own optimiser moves the atoms and the cell, with the stress corrected for the finite cutoff."}, "values": {"volume_Å3_per_atom": 16.9, "density_g_per_cm3": 8.81, "formation_energy_eV_per_atom": -0.069, "band_gap_eV": 0.0, "magnetic_order": "ferrimagnetic", "net_spin_moment_μB_per_formula_unit": 3.4, "largest_atomic_spin_moment_μB": 7.41}, "structure": {"origin_choice": 2, "cell": {"a": 7.402}, "sites": [["Gd", "8a", 0.125, 0.125, 0.125], ["Fe", "16d", 0.5, 0.5, 0.5]], "relaxed_in": "BEEF-vdW", "starting_structure": "a calculated one from the Materials Project", "before_relaxation": {"space_group": "Fd-3m", "origin_choice": 2, "cell": {"a": 7.38}, "sites": [["Gd", "8a", 0.125, 0.125, 0.125], ["Fe", "16d", 0.5, 0.5, 0.5]]}}, "notes_on_the_results": {"notes": ["Relaxed GdFe₂: space group Fd-3m, 6 atoms in the primitive cell, 16.90 Å³ per atom, 8.81 g/cm³", "Neighbours: Gd has 12 Fe at 3.07 Å and 4 Gd at 3.21 Å. Fe has 6 Fe at 2.62 Å and 6 Gd at 3.07 Å [icosahedron].", "Formation energy: −0.069 eV per atom, from hcp Gd (space group P6_3/mmc, antiferromagnetic in BEEF-vdW, unlike the real metal) and ferromagnetic bcc Fe (space group Im-3m).", "Magnetism: ferrimagnetic, with a net moment of 3.40 μB per formula unit (μ₀M = 0.782 T). Spins are parallel out to 2.62 Å, and opposed in all of the Fe–Gd pairs at 3.07 Å and in none of the Gd–Gd pairs at 3.21 Å. The moments within atomic spheres, whose radii are about 0.4 of each atom's shortest bond and so grow with it, are Gd 7.41, Fe −2.34 μB.", "This is the lowest state found from 17 collinear starts. On the structure relaxed from parallel spins, rougher runs with fewer k-points give the states these energies in meV per Gd or Fe atom, by the share of pairs that are opposed: this order (none of Fe–Fe at 2.61 Å, none of Gd–Gd at 3.20 Å and all of Fe–Gd at 3.07 Å), −93; none of Fe–Fe at 2.61 Å, all of Gd–Gd at 3.20 Å and half of Fe–Gd at 3.07 Å, −42; parallel, 0. With each relaxed and with the full k-points, this state lies 95 meV per Gd or Fe atom below parallel spins. The list leaves out further states, from +24 up.", "Band gap (BEEF-vdW): none, so it is a metal. The density of states at the Fermi level, averaged over about 0.1 eV, is 1.11 per eV per atom. Its spin polarisation is 54%, in favour of the majority spin."]}, "run_times": {"this_calculation": ["VASP, BEEF-vdW single point, 21 runs (spin-polarised): from 3.5 min (6 atoms, 6×6×6 k-mesh, light settings) to 1.8 h (12 atoms, 108 k-points, light settings) on 16 vCPUs, summing to 6.4 h.", "The learned potential PET-OMat, finite-difference Hessian to precondition DFT's relaxation, 4 runs (6 atoms): 8 to 12 s each on 4 vCPUs (AMD EPYC), summing to 42 s.", "VASP, BEEF-vdW relaxation, 4 runs (6 atoms, 6×6×6 k-mesh, spin-polarised): from 8.4 min (3 steps) to 42 min (8 steps) on 16 vCPUs, summing to 78 min.", "VASP, BEEF-vdW single point with band energies, 3 runs (6 atoms, 432 k-points, bands at 45 k-points, spin-polarised): 4.2 to 6.8 min each on 16 vCPUs, summing to 16 min.", "Together these used 128 vCPU-hours."]}}